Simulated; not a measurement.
{"formula": "CrSn2Se4", "space_group": "Pbam", "property": "Mössbauer parameters", "of": {"nucleus": "119Sn"}, "method": {"name": "r²SCAN", "program": "dft", "known_error": "In our tests its isomer shifts missed 27 measured ones by 0.12 mm/s on average, and its splittings were typically a quarter off, and too large for tin(II)."}, "notes": ["The parameters are for atoms at rest. Velocities are for the γ ray of 23.87 keV. The splitting has the sign of eQVzz, for the excited level's tabulated quadrupole moment Q of −132 mb (Stone, IAEA, INDC(NDS)-0833, 2021).", "The hyperfine field rests on the calculated magnetic order, leaves out its orbital and dipolar parts, and isn't given as a value. At Sb in Pd₂MnSb it was 15% too large (Phys. Rev. C 13, OSTI 7362589).", "The isomer shift is against CaSnO₃ or SnO₂, from the density at the nucleus by a straight line that is fitted to the measured shifts of 27 sites. How well it ranks similar crystals hasn't been tested.", "Spin–orbit coupling is left out, which can move the gradients at and beside Sn. In our tests it moved some heavy elements' by next to nothing, and Bi's in Bi₂Se₃ by over half.", "The gradients are those of the magnetic state, whose order, uneven filling of the orbitals or slight distortion can give a site a gradient or an asymmetry that the structure's symmetry forbids.", "The remaining notes are on the crystal's structure and ground state.", "Without a U, r²SCAN can turn an insulating sulfide or selenide with moments into a metal, as r²SCAN did GaV₄S₈ in our tests, though most such metals had no gap in HSE06 either.", "r²SCAN can give a metal moments that are too large, or that the real one lacks, and can choose the wrong order."], "values": {"sites": {"Sn": {"isomer_shift_mm_per_s": 3.11, "quadrupole_splitting_mm_per_s": 0.56, "Vzz_1e21_V_per_m2": -6.71, "asymmetry": 0.17, "Vzz_axis": "at 55° to its shortest bond (to Se)", "contact_hyperfine_field_T": null}}}, "structure": {"cell": {"a": 7.295, "b": 12.659, "c": 3.882}, "sites": [["Cr", "2a", 0, 0, 0], ["Sn", "4h", 0.1382, 0.3512, 0.5], ["Se", "4g", 0.1133, 0.8102, 0], ["Se", "4h", 0.2182, 0.0504, 0.5]], "relaxed_in": "r²SCAN", "starting_structure": "a calculated one from the Alexandria database"}, "ground_state": {"method": "r²SCAN", "program": "dft", "energy_above_hull_meV_per_atom": 77, "magnetic_order": "ferromagnetic"}, "notes_on_the_results": {"notes": ["At Sn the calculation gives a contact hyperfine field of −67.7 T, counted as positive along the crystal's net spin moment.", "By Löwdin's projections, Sn's valence shell holds 1.74 s and 1.84 p electrons, of which the p orbital along the axis of Vzz holds 0.69 electrons, and the two across it 0.57 each on average. These counts move charge from anions to cations, so they compare only between sites with like neighbours, and to about 0.03 electron. In our tests an imbalance of under 0.2 electron followed the gradient poorly. In a few test crystals an s electron was worth about +3.6 mm/s of shift, and a p electron −0.4."]}, "run_times": {"this_property": ["r²SCAN single point with electric field gradients, 2 runs (14 atoms, spin-polarised): 46 s (270 k-points) and 72 s (520 k-points) on 16 vCPUs (AMD EPYC).", "r²SCAN single point (14 atoms, 288 k-points, spin-polarised): 80 s on 16 vCPUs (AMD EPYC).", "Together these used 53 vCPU-minutes."]}}